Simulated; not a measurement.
{"formula": "Y5Sb4As", "space_group": "I4/mmm", "property": "optical response and colour of a metal", "method": {"name": "r²SCAN+rVV10", "program": "dft", "known_error": "In our tests on 21 metals, its reflectance near 633 nm missed the measured one by 4 percentage points in the median, but by 19 to 28 in copper, TiN and AuAl₂, and in an earlier test by 38 in VN."}, "notes": ["The spectrum is that of independent particles, without local fields or spin–orbit coupling. The free electrons' damping isn't calculated, but taken as 0.1 eV. The transitions between bands are smeared by 0.1 eV, and their lifetimes, which would smooth peaks and dips, are left out.", "A reflectance is a flat surface's at normal incidence, and the colour is that of its mirror reflection in daylight. They and ε are means over polarisations. The film is free-standing and has that mean ε, and the sunlight is AM1.5G. The sphere is far smaller than the wavelength, and a value for a range is a mean over photon energy.", "The lowest plasmon is taken as the first energy at which ε₁ rises through zero with an ε₂ under 2, or under 5 if that zero is sharp. The strongest peak of energy loss can lie far higher. Over 8 eV ε₁ often grazes zero, so the plasmon can be many eV wide, and another zero could have counted. Its energy hasn't been tested against measurement."], "structure": {"cell": {"a": 4.325, "c": 30.535}, "sites": [["Y", "2a", 0, 0, 0], ["Y", "4e", 0, 0, 0.2002], ["Y", "4e", 0, 0, 0.4049], ["Sb", "4e", 0, 0, 0.0993], ["Sb", "4e", 0, 0, 0.3018], ["As", "2b", 0, 0, 0.5]], "relaxed_in": "r²SCAN+rVV10", "starting_structure": "a calculated one from the Alexandria database"}, "values": {"unscreened_plasma_energy_of_free_electrons_eV": 1.94, "polarisation_of_plasmon_and_onset": "none, as they are those of the mean ε", "lowest_plasmon_eV": 15.26, "interband_onset_eV": null, "reflectance_percent": {"450 nm": 38, "550 nm": 38, "633 nm": 38, "650 nm": 39}, "permittivity_at_633_nm": {"ε1": 8.4, "ε2": 11}, "interband_ε2": {"0.5 eV": 3.9, "0.75 eV": 1.5, "1 eV": 7.3, "1.25 eV": 14, "1.5 eV": 13, "2 eV": 11, "3 eV": 11, "5 eV": 11}, "colour_CIELAB": {"L*": 68, "a*": 0, "b*": 1, "C*": 1}, "sunlight_absorbed_by_an_opaque_piece_percent": 61, "daylight_through_a_10_nm_film_percent": 36, "width_of_hyperbolic_range_eV": 0.0, "absorption_of_a_small_sphere_in_water_um2_per_um3": {"400 to 700 nm": 12, "700 to 1350 nm": 4.5}, "mean_interband_ε2_from_800_to_2500_nm": 8.1}, "ground_state": {"method": "r²SCAN+rVV10", "program": "dft", "energy_above_hull_meV_per_atom": 25, "magnetic_order": "none"}, "notes_on_the_results": {"notes": ["The free electrons' plasma energy is 1.94 eV (1.9 across c and 2.0 along c). The mean ε₁ first rises through zero at 0.56 eV, but with an ε₂ of 4.7 that is too damped to count as a plasmon. With such a loss a zero counts only if its width is under a fifth of its energy, and this one's width is 0.13 eV, which depends on the assumed damping. The lowest zero that is sharp, or has little loss, is the plasmon at 15.26 eV.", "Up to 8 eV, the mean ε₂ of the transitions between bands has local peaks of 14 at 1.3 eV and 8.3 at 7.1 eV. It is already over 1 at 0.3 eV, the lowest energy that is looked at, so no onset is given. A clear window, in which it stays under 1 just above the plasmon, is looked for only where the plasmon lies under 5 eV.", "Between 0.5 and 5 eV, a small sphere of it in water absorbs with its most prominent peak at 0.53 eV, where its cross-section for each volume is 9.6 μm² per μm³ and ε is −1.6 + 5.0i for the polarisation that absorbs most. By 5 eV that cross-section has risen further, to 43. The sphere's plasmon needs ε₁ near −3.5 and a small ε₂."]}, "run_times": {"this_property": ["r²SCAN+rVV10 single point with independent-particle optics (10 atoms, 200 k-points, 169 bands, k·p interpolation between the k-points): 1.7 min on 4 vCPUs (AMD EPYC)."]}}